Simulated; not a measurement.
{"formula": "PrAs", "space_group": "P4/mmm", "property": "plasma frequency and Fermi velocity", "method": {"name": "r²SCAN+rVV10", "program": "Our DFT code and BoltzTraP2 26.3.1", "known_error": "In our tests on 28 metals, its plasma frequencies missed the measured ones by 13% in the median and were mostly too high, most of all in the magnets Fe and FeSn, at 1.7 and 2.6 times the measured."}, "notes": ["BoltzTraP2 interpolated the bands from 6480 irreducible k-points. The sums over the Fermi surface are at 300 K, without spin–orbit coupling. The plasma frequency is Drude's, unscreened. All electrons are taken to have one mean free path λ, which isn't calculated. Correlations that make electrons heavier are left out.", "The remaining notes are on the crystal's structure and ground state.", "A real form can lie above another if it is made at high pressure or temperature. DFT can also misrank two forms, as r²SCAN puts rutile above anatase, and hcp Co above bcc.", "Pr is calculated as trivalent, with its 4f electrons held in the core, so their moment and levels are left out. Its PAW file is pslibrary's, regenerated with an added f projector that was set by agreement with VASP."], "structure": {"cell": {"a": 3.871, "c": 3.299}, "sites": [["Pr", "1a", 0, 0, 0], ["As", "1d", 0.5, 0.5, 0.5]], "relaxed_in": "r²SCAN+rVV10", "starting_structure": "a calculated one from the Materials Project"}, "values": {"plasma_frequency_eV": 3.82, "rms_fermi_velocity_1e5_m_per_s": 7.18, "resistivity_times_mean_free_path_1e-16_ohm_m2": 25.8, "lowest_plasma_frequency_eV": 2.56, "highest_plasma_frequency_eV": 5.53, "resistivity_times_mean_free_path_along_best_axis_1e-16_ohm_m2": 13.2, "resistivity_times_mean_free_path_along_worst_axis_1e-16_ohm_m2": 49.3}, "ground_state": {"method": "r²SCAN+rVV10", "program": "our DFT code", "energy_above_hull_meV_per_atom": 484, "magnetic_order_without_4f_moments": "none"}, "notes_on_the_results": {"notes": ["The plasma frequency is 2.56 eV in the ab plane and 5.53 along c, with a root mean square of 3.82. On their own k-mesh, these sums have 0.27 states per eV and atom at the Fermi level.", "The resistivity times λ is 49.3 × 10⁻¹⁶ Ω m² in the ab plane and 13.2 along c, with a harmonic mean of 25.8.", "The remaining notes are on the crystal's structure and ground state.", "The crystal lies 484 meV per atom above another structure of this formula, a measured one (COD 9008698) in space group Fm-3m."]}, "run_times": {"this_property": ["Our DFT code, r²SCAN+rVV10 single point with band energies, 7 runs (2 atoms, 800 k-points): from 7 s (bands at 900 k-points) to 11 s (bands at 320 k-points) on 4 vCPUs (Intel Xeon), summing to 59 s.", "Our DFT code, r²SCAN+rVV10 single point with band energies, 3 runs (2 atoms, 800 k-points): from 6 s (bands at 2,366 k-points) to 12 s (bands at 3,240 k-points) on 16 vCPUs, summing to 26 s.", "BoltzTraP2, band interpolation and Boltzmann transport, 4 runs (2 atoms, 2 bands): from 10 s (144 irreducible k-points) to 35 s (2,366 irreducible k-points) on 4 vCPUs (AMD EPYC), summing to 72 s.", "BoltzTraP2, band interpolation and Boltzmann transport (2 atoms, 2 bands, 6,480 irreducible k-points): 3.6 min on 32 vCPUs (AMD EPYC).", "Together these used 2.2 vCPU-hours."]}}